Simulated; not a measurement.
{"material": "VB₂ on AlAs(001)", "family": "metallic compounds on III–V and II–VI semiconductors", "design": {"semiconductor": "AlAs", "face": "(001)", "contact": "VB2"}, "name": "VB₂ on AlAs(001)", "semiconductor": "AlAs", "semiconductor_face": "(001)", "contact": "VB2", "contact_structure": "relaxed from COD 2107290", "contact_space_group": "P6/mmm", "spin": "none, so any magnetic order is left out", "terminating_element": null, "segregated_element": null, "method": "Periodic cells of alternating semiconductor and contact, each with two interfaces and its own orientation of the contact, which takes the strain. The learned potential PET-MAD chose each cell's endings and arrangement. Our DFT code then relaxed all but the semiconductor's middle in r²SCAN (PAW, 480 eV). A barrier joins r²SCAN's Fermi level to the bulk's HSE06 band edges through the electrostatic potential in that middle, with spin–orbit coupling in the valence edge. It and the interface energy are means of the cell's two interfaces. The interface energy is against the bulk semiconductor and the strained contact, whose strain energy is the learned potential's, at the chemical potentials given, and against the pure element for any added atoms. A relaxation has settled once its forces are under 0.12 eV/Å and the next step promises under 0.03 eV, or once they are under 0.35 eV/Å and two steps have gained under 0.03 eV.", "check_against_measurements": {"summary": "This method failed its comparison with measurements on such contacts. Against 47 published barriers of cleanly laid contacts on III–V crystals, nearly all pure metals and two on an antimony-covered face, it was 0.30 eV off (root mean square), and 0.19 eV too low on average. The difference between two contacts on one crystal was 0.22 eV off, which is worse than the 0.17 eV of predicting none, though the difference between two semiconductors under one metal did beat that. These compounds, the ordered alloys and interface energies are unchecked. So these values are this method's, and aren't known to be a real contact's.", "properties": {}}, "notes": ["arsenic's chemical potential is against its layers as r²SCAN relaxed them, which lie much further apart than in grey arsenic", "every interface is clean and at 0 K; the search lets the outer 3 to 4 Å of each crystal mix, which for a reactive metal can take up most or all of the contact, as that may be only 11 Å thick", "the search is short and can miss the lowest arrangement, and the barriers have no image lowering or band bending", "the k-mesh is shifted to leave out the zone's centre, so states at a band's very edge aren't sampled; a negative barrier means that the Fermi level lies in the band, and its size is rough", "VASP supplied the band edges' small steps from the k-mesh to the true extrema, and the spin–orbit shift"], "caution": "Some of these results are doubtful; see the notes after them.", "electron_barrier_eV": 1.04, "hole_barrier_eV": 0.95, "hse06_band_gap_eV": 1.99, "interface_energy_J_per_m2": 2.02, "values_are": "means over the cells", "cells_without_a_result": 0, "barrier_standard_error_eV": 0.14, "barrier_standard_error_is": "from these cells' scatter", "chemical_potentials_against_the_elements_eV": {"Al": -0.63, "As": -0.63, "V": -1.16, "B": -0.58}, "cells": [{"contact_face": "(10-10)", "contact_strains_percent": [0.2, -0.7], "area_angstrom2": 80.6, "formula": "Al40As47B90V54", "electron_barrier_eV": 0.9, "hole_barrier_eV": 1.1, "interface_energy_J_per_m2": 2.11, "k_mesh": [4, 4, 1], "largest_force_eV_per_angstrom": 0.044, "relaxation_settled": true, "thickest_mixed_layer_angstrom": 0.0, "contact_atoms": 144, "contact_atoms_over_3.6_angstrom_from_the_semiconductors": 96, "structure_from_the_learned_potential": {"lattice_angstrom": [[4.014, 8.028, 0.0], [-8.028, 4.014, 0.0], [-0.388, 0.733, 38.981]], "species": ["V", "V", "V", "V", "V", "V", "V", "V", "V", "B", "B", "B", "B", "B", "B", "B", "B", "B", "B", "B", "B", "B", "B", "B", "B", "B", "B", "V", "V", "V", "V", "V", "V", "V", "V", "V", "As", "As", "As", "As", "As", "As", "Al", "Al", "Al", "Al", "Al", "As", "As", "As", "As", "As", "Al", "Al", "Al", "Al", "Al", "As", "As", "As", "As", "As", "Al", "Al", "Al", "Al", "Al", "As", "As", "As", "As", "As", "Al", "Al", "Al", "Al", "Al", "As", "As", "As", "As", "As", "Al", "Al", "Al", "Al", "Al", "As", "As", "As", "As", "As", "Al", "Al", "Al", "Al", "Al", "As", "As", "As", "As", "As", "Al", "Al", "Al", "Al", "Al", "As", "As", "As", "As", "As", "Al", "Al", "Al", "Al", "Al", "As", "As", "As", "As", "As", "As", "V", "V", "V", "V", "V", "V", "V", "V", "V", "B", "B", "B", "B", "B", "B", "B", "B", "B", "B", "B", "B", "B", "B", "B", "B", "B", "B", "V", "V", "V", "V", "V", "V", "V", "V", "V", "B", "B", "B", "B", "B", "B", "B", "B", "B", "B", "B", "B", "B", "B", "B", "B", "B", "B", "V", "V", "V", "V", "V", "V", "V", "V", "V", "B", "B", "B", "B", "B", "B", "B", "B", "B", "B", "B", "B", "B", "B", "B", "B", "B", "B", "V", "V", "V", "V", "V", "V", "V", "V", "V", "B", "B", "B", "B", "B", "B", "B", "B", "B", "B", "B", "B", "B", "B", "B", "B", "B", "B"], "cartesian_positions_angstrom": [[2.851, 5.798, -15.645], [-2.505, 8.477, -15.634], [0.173, 0.439, -15.627], [1.512, 3.113, -15.627], [-2.51, 1.779, -15.615], [-1.17, 4.448, -15.615], [-5.175, 3.114, -15.615], [0.163, 7.133, -15.611], [-3.84, 5.793, -15.6], [-4.515, 7.796, -14.758], [-3.154, 10.49, -14.756], [0.853, 5.126, -14.753], [2.156, 7.802, -14.739], [-0.496, 2.44, -14.73], [-5.832, 5.116, -14.717], [-1.855, 6.472, -14.708], [-0.51, 9.131, -14.709], [-3.165, 3.788, -14.703], [-3.839, 9.148, -13.939], [-1.181, 1.103, -13.881], [-3.851, 2.443, -13.874], [0.189, 3.781, -13.874], [1.522, 6.457, -13.853], [-5.187, 6.474, -13.838], [-2.493, 5.126, -13.804], [-1.201, 7.811, -13.802], [-6.5, 3.782, -13.803], [3.526, 7.118, -13.215], [2.209, 4.474, -13.19], [-0.468, 5.796, -13.174], [0.842, 1.774, -13.141], [-1.883, 9.803, -13.118], [-3.231, 7.194, -13.111], [-1.814, 3.074, -13.11], [-4.478, 4.461, -13.078], [0.808, 8.453, -13.073], [0.25, 3.825, -11.705], [-0.948, 0.925, -11.64], [-4.025, 2.411, -11.501], [-3.952, 9.348, -11.5], [-3.846, 5.891, -11.14], [0.191, 6.88, -11.083], [-6.134, 5.98, -10.336], [-2.036, 9.974, -9.981], [2.093, 5.991, -9.863], [-1.821, 6.133, -9.874], [-2.216, 1.942, -9.799], [-6.103, 4.054, -8.696], [-6.048, 7.902, -8.614], [-1.93, 4.034, -8.546], [-2.01, 8.079, -8.429], [2.021, 7.988, -8.372], [-4.049, 4.048, -7.217], [-4.076, 8.013, -7.111], [0.046, 3.982, -7.096], [-7.974, 4.028, -7.071], [-0.008, 8.028, -7.006], [-0.003, 10.095, -5.704], [-4.024, 6.002, -5.71], [-4.021, 10.025, -5.689], [0.019, 2.004, -5.658], [-0.003, 5.988, -5.667], [2.007, 6.021, -4.257], [-2.007, 2.007, -4.257], [-2.007, 6.021, -4.257], [-2.007, 10.034, -4.257], [-6.021, 6.021, -4.257], [2.007, 8.028, -2.838], [-2.007, 4.014, -2.838], [-2.007, 8.028, -2.838], [-6.021, 4.014, -2.838], [2.007, 4.014, -2.838], [-4.014, 8.028, -1.419], [4.014, 8.028, -1.419], [0.0, 4.014, -1.419], [0.0, 8.028, -1.419], [-4.014, 4.014, -1.419], [-4.014, 10.034, 0.0], [0.0, 2.007, 0.0], [0.0, 6.021, 0.0], [-4.014, 2.007, 0.0], [-4.014, 6.021, 0.0], [-2.007, 6.021, 1.419], [-2.007, 10.034, 1.419], [-6.021, 6.021, 1.419], [2.007, 6.021, 1.419], [-2.007, 2.007, 1.419], [-2.007, 8.028, 2.838], [-6.021, 4.014, 2.838], [2.007, 4.014, 2.838], [2.007, 8.028, 2.838], [-2.007, 4.014, 2.838], [0.0, 4.014, 4.257], [0.0, 8.028, 4.257], [-4.014, 4.014, 4.257], [-4.014, 8.028, 4.257], [0.0, 0.0, 4.257], [0.062, 6.024, 5.704], [-4.02, 2.014, 5.69], [-4.043, 6.023, 5.668], [-4.03, 10.046, 5.709], [-0.0, 1.987, 5.658], [-2.002, 6.03, 7.008], [-1.989, 1.952, 7.072], [-6.051, 5.974, 7.094], [-2.02, 10.102, 7.11], [2.043, 6.06, 7.215], [-2.037, 3.999, 8.374], [-1.948, 8.035, 8.425], [-5.993, 7.952, 8.538], [-6.147, 4.043, 8.618], [2.055, 8.112, 8.701], [-0.049, 4.224, 9.796], [-3.893, 7.842, 9.865], [-4.038, 3.924, 9.852], [-0.055, 8.06, 9.978], [-0.037, 0.119, 10.354], [-3.153, 5.831, 11.08], [-4.132, 9.858, 11.137], [-0.673, 9.981, 11.493], [0.406, 6.038, 11.501], [-1.078, 2.972, 11.648], [-6.196, 5.778, 11.708], [-1.563, 5.221, 13.08], [2.464, 6.49, 13.086], [1.077, 3.834, 13.118], [-2.827, 9.272, 13.12], [-0.212, 7.914, 13.126], [-0.218, 1.171, 13.15], [-4.227, 6.493, 13.18], [-5.556, 3.811, 13.204], [-2.909, 2.49, 13.223], [1.796, 8.518, 13.808], [-2.218, 7.224, 13.812], [-4.893, 8.521, 13.815], [-3.556, 11.212, 13.844], [-3.564, 4.508, 13.862], [-6.24, 5.842, 13.881], [0.446, 5.866, 13.887], [-0.898, 3.184, 13.893], [-0.876, 9.872, 13.955], [-4.229, 9.863, 14.712], [1.123, 7.202, 14.721], [-0.221, 4.522, 14.726], [-2.879, 5.864, 14.728], [-5.586, 7.206, 14.729], [-1.553, 1.824, 14.753], [-6.909, 4.509, 14.753], [-1.546, 8.521, 14.755], [-4.226, 3.19, 14.784], [-3.557, 7.869, 15.617], [-0.882, 6.529, 15.618], [1.786, 5.188, 15.613], [3.124, 7.852, 15.624], [-2.22, 3.852, 15.633], [0.448, 2.512, 15.63], [-4.899, 5.19, 15.637], [0.455, 9.197, 15.646], [-2.223, 10.534, 15.647], [-1.551, 1.837, 16.487], [-6.909, 4.519, 16.486], [-4.228, 3.184, 16.508], [1.124, 7.195, 16.473], [-4.232, 9.868, 16.468], [-1.553, 8.528, 16.49], [-0.215, 4.519, 16.477], [-5.57, 7.198, 16.473], [-2.888, 5.86, 16.474], [1.793, 8.528, 17.345], [-3.566, 11.206, 17.341], [-0.885, 9.868, 17.352], [0.453, 5.858, 17.335], [-4.899, 8.533, 17.334], [-2.224, 7.193, 17.344], [-0.885, 3.181, 17.343], [-6.237, 5.859, 17.341], [-3.557, 4.526, 17.349], [2.459, 6.523, 18.201], [-2.893, 9.2, 18.209], [-0.216, 7.862, 18.21], [1.122, 3.85, 18.203], [-4.229, 6.528, 18.206], [-1.553, 5.19, 18.205], [-0.216, 1.173, 18.207], [-5.568, 3.851, 18.215], [-2.89, 2.513, 18.213], [1.791, 8.532, 19.067], [-3.56, 11.208, 19.064], [-0.885, 9.871, 19.073], [0.453, 5.857, 19.062], [-4.899, 8.532, 19.061], [-2.223, 7.194, 19.068], [-0.884, 3.182, 19.067], [-6.236, 5.858, 19.065], [-3.559, 4.522, 19.072], [1.121, 7.195, 19.922], [-4.23, 9.871, 19.918], [-1.554, 8.532, 19.927], [-0.216, 4.52, 19.922], [-5.567, 7.194, 19.922], [-2.892, 5.858, 19.93], [-1.554, 1.844, 19.925], [-6.904, 4.521, 19.922], [-4.229, 3.183, 19.93], [1.79, 5.187, 20.776], [-3.56, 7.863, 20.782], [-0.887, 6.525, 20.784], [0.454, 2.513, 20.78], [-4.897, 5.189, 20.788], [-2.223, 3.852, 20.79], [3.129, 7.866, 20.777], [-2.221, 10.54, 20.786], [0.452, 9.203, 20.784], [1.117, 7.198, 21.643], [-4.228, 9.872, 21.638], [-1.554, 8.531, 21.652], [-0.217, 4.518, 21.646], [-5.566, 7.19, 21.646], [-2.892, 5.859, 21.657], [-1.554, 1.843, 21.649], [-6.901, 4.525, 21.644], [-4.23, 3.182, 21.657], [0.45, 5.858, 22.498], [-4.897, 8.53, 22.492], [-2.225, 7.196, 22.521], [-0.885, 3.181, 22.509], [-6.232, 5.855, 22.518], [-3.56, 4.522, 22.523], [1.784, 8.536, 22.503], [-3.555, 11.215, 22.493], [-0.885, 9.868, 22.518]]}, "structure_relaxed_in_r2scan": {"lattice_angstrom": [[4.014, 8.028, 0.0], [-8.028, 4.014, 0.0], [-0.405, 0.735, 39.003]], "species": ["V", "V", "V", "V", "V", "V", "V", "V", "V", "B", "B", "B", "B", "B", "B", "B", "B", "B", "B", "B", "B", "B", "B", "B", "B", "B", "B", "V", "V", "V", "V", "V", "V", "V", "V", "V", "As", "As", "As", "As", "As", "As", "Al", "Al", "Al", "Al", "Al", "As", "As", "As", "As", "As", "Al", "Al", "Al", "Al", "Al", "As", "As", "As", "As", "As", "Al", "Al", "Al", "Al", "Al", "As", "As", "As", "As", "As", "Al", "Al", "Al", "Al", "Al", "As", "As", "As", "As", "As", "Al", "Al", "Al", "Al", "Al", "As", "As", "As", "As", "As", "Al", "Al", "Al", "Al", "Al", "As", "As", "As", "As", "As", "Al", "Al", "Al", "Al", "Al", "As", "As", "As", "As", "As", "Al", "Al", "Al", "Al", "Al", "As", "As", "As", "As", "As", "As", "V", "V", "V", "V", "V", "V", "V", "V", "V", "B", "B", "B", "B", "B", "B", "B", "B", "B", "B", "B", "B", "B", "B", "B", "B", "B", "B", "V", "V", "V", "V", "V", "V", "V", "V", "V", "B", "B", "B", "B", "B", "B", "B", "B", "B", "B", "B", "B", "B", "B", "B", "B", "B", "B", "V", "V", "V", "V", "V", "V", "V", "V", "V", "B", "B", "B", "B", "B", "B", "B", "B", "B", "B", "B", "B", "B", "B", "B", "B", "B", "B", "V", "V", "V", "V", "V", "V", "V", "V", "V", "B", "B", "B", "B", "B", "B", "B", "B", "B", "B", "B", "B", "B", "B", "B", "B", "B", "B"], "cartesian_positions_angstrom": [[2.853, 5.787, -15.643], [-2.484, 8.463, -15.641], [0.188, 0.432, -15.622], [1.525, 3.102, -15.634], [-2.492, 1.785, -15.628], [-1.156, 4.442, -15.638], [-5.168, 3.115, -15.62], [0.169, 7.129, -15.597], [-3.823, 5.783, -15.592], [-4.501, 7.796, -14.772], [-3.14, 10.484, -14.769], [0.855, 5.12, -14.757], [2.169, 7.8, -14.742], [-0.479, 2.434, -14.732], [-5.826, 5.119, -14.731], [-1.838, 6.465, -14.714], [-0.497, 9.123, -14.72], [-3.146, 3.777, -14.724], [-3.818, 9.145, -13.926], [-1.172, 1.104, -13.864], [-3.832, 2.429, -13.879], [0.2, 3.777, -13.876], [1.535, 6.446, -13.854], [-5.171, 6.478, -13.841], [-2.47, 5.115, -13.812], [-1.202, 7.816, -13.8], [-6.489, 3.778, -13.823], [3.531, 7.108, -13.211], [2.227, 4.476, -13.206], [-0.461, 5.796, -13.176], [0.87, 1.763, -13.144], [-1.866, 9.814, -13.117], [-3.227, 7.18, -13.101], [-1.811, 3.073, -13.123], [-4.458, 4.448, -13.116], [0.814, 8.45, -13.085], [0.259, 3.856, -11.708], [-0.868, 0.889, -11.604], [-4.025, 2.44, -11.512], [-3.962, 9.32, -11.497], [-3.913, 5.87, -11.142], [0.172, 6.906, -11.08], [-6.158, 6.018, -10.259], [-2.065, 9.977, -9.976], [2.083, 6.006, -9.87], [-1.855, 6.131, -9.893], [-2.202, 1.96, -9.834], [-6.105, 4.047, -8.67], [-6.055, 7.938, -8.578], [-1.944, 4.037, -8.547], [-2.012, 8.073, -8.428], [2.024, 8.01, -8.386], [-4.05, 4.042, -7.207], [-4.069, 8.02, -7.103], [0.026, 3.991, -7.091], [-7.983, 4.033, -7.065], [-0.009, 8.024, -7.019], [-0.002, 10.086, -5.697], [-4.022, 6.004, -5.701], [-4.022, 10.03, -5.678], [0.015, 2.012, -5.652], [-0.005, 5.994, -5.66], [2.007, 6.021, -4.257], [-2.007, 2.007, -4.257], [-2.007, 6.021, -4.257], [-2.007, 10.034, -4.257], [-6.021, 6.021, -4.257], [2.007, 8.028, -2.838], [-2.007, 4.014, -2.838], [-2.007, 8.028, -2.838], [-6.021, 4.014, -2.838], [2.007, 4.014, -2.838], [-4.014, 8.028, -1.419], [4.014, 8.028, -1.419], [0.0, 4.014, -1.419], [0.0, 8.028, -1.419], [-4.014, 4.014, -1.419], [-4.014, 10.034, 0.0], [0.0, 2.007, 0.0], [0.0, 6.021, 0.0], [-4.014, 2.007, 0.0], [-4.014, 6.021, 0.0], [-2.007, 6.021, 1.419], [-2.007, 10.034, 1.419], [-6.021, 6.021, 1.419], [2.007, 6.021, 1.419], [-2.007, 2.007, 1.419], [-2.007, 8.028, 2.838], [-6.021, 4.014, 2.838], [2.007, 4.014, 2.838], [2.007, 8.028, 2.838], [-2.007, 4.014, 2.838], [0.0, 4.014, 4.257], [0.0, 8.028, 4.257], [-4.014, 4.014, 4.257], [-4.014, 8.028, 4.257], [0.0, 0.0, 4.257], [0.053, 6.022, 5.696], [-4.017, 2.015, 5.677], [-4.038, 6.025, 5.658], [-4.027, 10.042, 5.699], [0.009, 1.993, 5.652], [-2.009, 6.032, 7.018], [-1.985, 1.965, 7.062], [-6.038, 5.995, 7.091], [-2.012, 10.09, 7.103], [2.038, 6.06, 7.201], [-2.014, 4.001, 8.384], [-1.96, 8.032, 8.431], [-5.984, 7.969, 8.542], [-6.107, 4.048, 8.577], [2.051, 8.112, 8.661], [-0.028, 4.208, 9.826], [-3.898, 7.884, 9.899], [-4.024, 3.929, 9.86], [-0.046, 8.089, 9.964], [0.004, 0.175, 10.259], [-3.138, 5.84, 11.082], [-4.147, 9.955, 11.137], [-0.695, 9.982, 11.489], [0.418, 6.042, 11.504], [-1.1, 2.9, 11.608], [-6.179, 5.783, 11.681], [-1.574, 5.224, 13.09], [2.445, 6.48, 13.107], [1.082, 3.819, 13.12], [-2.84, 9.264, 13.106], [-0.21, 7.909, 13.114], [-0.229, 1.155, 13.142], [-4.241, 6.498, 13.179], [-5.562, 3.818, 13.204], [-2.914, 2.502, 13.209], [1.786, 8.513, 13.812], [-2.22, 7.231, 13.807], [-4.9, 8.511, 13.815], [-3.561, 11.202, 13.832], [-3.579, 4.507, 13.862], [-6.248, 5.839, 13.881], [0.436, 5.857, 13.873], [-0.896, 3.179, 13.873], [-0.88, 9.867, 13.923], [-4.232, 9.857, 14.708], [1.111, 7.196, 14.731], [-0.218, 4.513, 14.732], [-2.89, 5.867, 14.724], [-5.592, 7.198, 14.744], [-1.556, 1.824, 14.749], [-6.917, 4.507, 14.753], [-1.554, 8.526, 14.753], [-4.241, 3.189, 14.781], [-3.562, 7.858, 15.614], [-0.894, 6.523, 15.609], [1.781, 5.179, 15.61], [3.12, 7.859, 15.609], [-2.225, 3.85, 15.623], [0.448, 2.51, 15.632], [-4.906, 5.191, 15.635], [0.454, 9.195, 15.638], [-2.234, 10.538, 15.644], [-1.558, 1.837, 16.484], [-6.916, 4.516, 16.488], [-4.235, 3.18, 16.501], [1.117, 7.189, 16.475], [-4.238, 9.866, 16.464], [-1.556, 8.526, 16.487], [-0.22, 4.514, 16.477], [-5.579, 7.193, 16.48], [-2.892, 5.856, 16.472], [1.787, 8.526, 17.344], [-3.569, 11.201, 17.343], [-0.892, 9.866, 17.354], [0.447, 5.853, 17.34], [-4.909, 8.532, 17.337], [-2.226, 7.189, 17.344], [-0.889, 3.178, 17.345], [-6.246, 5.856, 17.349], [-3.561, 4.521, 17.349], [2.454, 6.52, 18.209], [-2.898, 9.196, 18.214], [-0.22, 7.86, 18.217], [1.115, 3.846, 18.21], [-4.234, 6.526, 18.209], [-1.556, 5.189, 18.213], [-0.225, 1.166, 18.213], [-5.572, 3.85, 18.215], [-2.896, 2.509, 18.216], [1.784, 8.529, 19.066], [-3.565, 11.205, 19.067], [-0.892, 9.867, 19.074], [0.446, 5.854, 19.065], [-4.905, 8.53, 19.064], [-2.228, 7.192, 19.068], [-0.891, 3.178, 19.069], [-6.241, 5.854, 19.07], [-3.565, 4.518, 19.072], [1.116, 7.192, 19.932], [-4.235, 9.868, 19.93], [-1.559, 8.529, 19.936], [-0.222, 4.516, 19.933], [-5.571, 7.192, 19.931], [-2.896, 5.855, 19.938], [-1.56, 1.841, 19.935], [-6.911, 4.516, 19.934], [-4.235, 3.179, 19.939], [1.786, 5.186, 20.788], [-3.56, 7.861, 20.789], [-0.891, 6.524, 20.791], [0.445, 2.512, 20.788], [-4.903, 5.184, 20.795], [-2.232, 3.846, 20.801], [3.122, 7.861, 20.784], [-2.227, 10.535, 20.797], [0.446, 9.2, 20.789], [1.112, 7.196, 21.656], [-4.233, 9.868, 21.649], [-1.557, 8.528, 21.662], [-0.224, 4.514, 21.655], [-5.57, 7.188, 21.656], [-2.897, 5.856, 21.665], [-1.563, 1.841, 21.658], [-6.908, 4.52, 21.655], [-4.232, 3.178, 21.664], [0.444, 5.855, 22.514], [-4.9, 8.526, 22.508], [-2.229, 7.192, 22.534], [-0.892, 3.178, 22.525], [-6.24, 5.854, 22.526], [-3.563, 4.519, 22.531], [1.779, 8.532, 22.52], [-3.563, 11.21, 22.508], [-0.888, 9.866, 22.53]]}}, {"contact_face": "(10-11)", "contact_strains_percent": [1.1, 0.8], "area_angstrom2": 96.7, "formula": "Al48As44B112V56", "electron_barrier_eV": 1.18, "hole_barrier_eV": 0.81, "interface_energy_J_per_m2": 1.92, "rough_electron_barriers_at_the_semiconductors_upper_and_lower_faces_from_the_field_in_its_middle_eV": [1.33, 1.04], "k_mesh": [4, 2, 1], "largest_force_eV_per_angstrom": 0.118, "relaxation_settled": true, "thickest_mixed_layer_angstrom": 0.0, "contact_atoms": 168, "contact_atoms_over_3.6_angstrom_from_the_semiconductors": 123, "structure_from_the_learned_potential": {"lattice_angstrom": [[8.028, 0.0, 0.0], [0.0, 12.041, 0.0], [-1.644, -4.303, 36.08]], "species": ["B", "B", "B", "B", "B", "B", "B", "B", "V", "V", "V", "V", "V", "V", "V", "V", "B", "B", "B", "B", "B", "B", "B", "B", "B", "B", "B", "B", "B", "B", "B", "B", "V", "V", "V", "V", "V", "V", "V", "V", "B", "B", "B", "B", "B", "B", "B", "B", "Al", "Al", "Al", "Al", "Al", "Al", "As", "As", "As", "As", "As", "As", "Al", "Al", "Al", "Al", "Al", "Al", "As", "As", "As", "As", "As", "As", "Al", "Al", "Al", "Al", "Al", "Al", "As", "As", "As", "As", "As", "As", "Al", "Al", "Al", "Al", "Al", "Al", "As", "As", "As", "As", "As", "As", "Al", "Al", "Al", "Al", "Al", "Al", "As", "As", "As", "As", "As", "As", "Al", "Al", "Al", "Al", "Al", "Al", "As", "As", "As", "As", "As", "As", "Al", "Al", "Al", "Al", "Al", "Al", "As", "As", "As", "As", "As", "As", "Al", "Al", "Al", "Al", "Al", "Al", "As", "As", "B", "B", "B", "B", "B", "B", "B", "B", "V", "V", "V", "V", "V", "V", "B", "V", "B", "V", "B", "B", "B", "B", "B", "B", "B", "B", "B", "B", "B", "B", "B", "B", "V", "V", "V", "V", "V", "V", "V", "V", "B", "B", "B", "B", "B", "B", "B", "B", "B", "B", "B", "B", "B", "B", "B", "B", "V", "V", "V", "V", "V", "V", "V", "V", "B", "B", "B", "B", "B", "B", "B", "B", "B", "B", "B", "B", "B", "B", "B", "B", "V", "V", "V", "V", "V", "V", "V", "V", "B", "B", "B", "B", "B", "B", "B", "B", "B", "B", "B", "B", "B", "B", "B", "B", "V", "V", "V", "V", "V", "V", "V", "V", "B", "B", "B", "B", "B", "B", "B", "B"], "cartesian_positions_angstrom": [[3.861, 3.518, -14.375], [3.861, 0.503, -14.376], [7.875, 8.032, -14.37], [7.87, 2.01, -14.372], [7.873, 5.022, -14.37], [7.873, 11.041, -14.372], [3.856, 9.534, -14.356], [3.856, 6.529, -14.355], [1.563, 3.507, -14.076], [1.563, 0.513, -14.077], [5.578, 11.032, -14.068], [5.578, 5.03, -14.067], [5.591, 2.01, -14.064], [5.571, 8.031, -14.058], [1.576, 9.539, -14.052], [1.577, 6.523, -14.05], [3.293, 2.011, -13.723], [7.304, 6.529, -13.709], [7.304, 9.534, -13.71], [7.306, 3.513, -13.711], [7.306, 0.508, -13.712], [3.291, 11.041, -13.702], [3.291, 5.021, -13.7], [3.296, 8.031, -13.678], [6.212, 0.504, -12.288], [6.211, 3.516, -12.29], [2.188, 8.031, -12.273], [2.193, 11.059, -12.264], [2.229, 2.01, -12.262], [2.194, 5.003, -12.26], [6.241, 6.536, -12.227], [6.241, 9.526, -12.228], [7.928, 8.031, -12.214], [3.916, 3.507, -12.219], [3.916, 0.512, -12.219], [7.936, 5.023, -12.212], [7.936, 11.038, -12.212], [7.951, 2.009, -12.147], [3.935, 9.569, -12.128], [3.937, 6.491, -12.127], [5.617, 11.055, -11.827], [5.619, 5.005, -11.826], [1.573, 3.51, -11.813], [1.574, 0.509, -11.814], [5.557, 2.01, -11.802], [1.546, 6.525, -11.784], [1.547, 9.536, -11.785], [5.585, 8.03, -11.765], [1.42, 2.002, -9.999], [5.377, 9.967, -9.926], [5.377, 6.088, -9.924], [2.433, 6.086, -9.876], [2.424, 9.959, -9.872], [6.429, 2.004, -9.86], [2.02, 4.001, -8.588], [2.02, 0.006, -8.586], [6.007, 8.028, -8.537], [6.004, 4.058, -8.554], [6.004, 11.994, -8.552], [2.045, 8.021, -8.425], [8.025, 4.062, -7.132], [8.027, 11.992, -7.129], [4.01, 3.968, -7.112], [4.009, 0.044, -7.113], [8.024, 8.026, -7.1], [4.037, 8.027, -7.022], [4.011, 2.006, -5.663], [4.017, 5.984, -5.676], [4.017, 10.07, -5.676], [8.026, 2.007, -5.734], [8.026, 6.03, -5.679], [8.026, 10.022, -5.678], [6.021, 10.034, -4.257], [6.021, 2.007, -4.257], [6.021, 6.021, -4.257], [2.007, 10.034, -4.257], [2.007, 2.007, -4.257], [2.007, 6.021, -4.257], [6.021, 0.0, -2.838], [6.021, 4.014, -2.838], [6.021, 8.028, -2.838], [2.007, 12.041, -2.838], [2.007, 4.014, -2.838], [2.007, 8.028, -2.838], [0.0, 8.028, -1.419], [0.0, 0.0, -1.419], [0.0, 4.014, -1.419], [4.014, 8.028, -1.419], [4.014, 0.0, -1.419], [4.014, 4.014, -1.419], [0.0, 10.034, 0.0], [0.0, 2.007, 0.0], [0.0, 6.021, 0.0], [4.014, 10.034, 0.0], [4.014, 2.007, 0.0], [4.014, 6.021, 0.0], [2.007, 6.021, 1.419], [2.007, 10.034, 1.419], [2.007, 2.007, 1.419], [6.021, 6.021, 1.419], [6.021, 10.034, 1.419], [6.021, 2.007, 1.419], [2.007, 8.028, 2.838], [2.007, 0.0, 2.838], [2.007, 4.014, 2.838], [6.021, 8.028, 2.838], [6.021, 0.0, 2.838], [6.021, 4.014, 2.838], [4.014, 4.014, 4.257], [4.014, 8.028, 4.257], [4.014, 0.0, 4.257], [8.028, 4.014, 4.257], [8.028, 8.028, 4.257], [8.028, 0.0, 4.257], [4.011, 6.029, 5.631], [4.019, 10.023, 5.671], [4.012, 2.02, 5.74], [8.029, 5.998, 5.642], [8.019, 10.032, 5.728], [8.038, 2.02, 5.672], [6.01, 5.991, 7.021], [2.013, 6.004, 7.033], [2.047, 10.038, 7.12], [6.075, 2.05, 7.134], [5.975, 10.006, 7.15], [1.958, 2.055, 7.16], [1.958, 7.965, 8.481], [6.023, 7.903, 8.502], [5.998, 0.016, 8.53], [2.031, 0.0, 8.554], [2.05, 4.121, 8.563], [6.045, 4.104, 8.562], [3.97, 7.472, 9.868], [8.01, 11.756, 9.95], [0.043, 4.789, 9.963], [8.014, 7.878, 9.988], [4.028, 0.536, 10.01], [4.053, 3.708, 10.018], [3.841, 9.904, 10.377], [7.864, 2.213, 10.383], [2.523, 9.763, 11.864], [6.551, 2.214, 11.874], [2.682, 6.755, 11.9], [6.688, 8.247, 11.933], [6.663, 5.213, 11.933], [2.675, 3.728, 11.954], [6.698, 11.267, 11.959], [2.659, 0.705, 11.987], [0.321, 6.692, 12.297], [4.3, 2.204, 12.305], [0.298, 9.76, 12.336], [4.341, 5.249, 12.338], [4.362, 8.264, 12.367], [0.347, 3.708, 12.38], [2.057, 5.236, 12.378], [4.359, 11.257, 12.396], [6.06, 6.737, 12.39], [0.348, 0.725, 12.411], [2.028, 8.234, 12.431], [6.086, 9.752, 12.448], [6.039, 3.733, 12.452], [6.045, 0.701, 12.469], [2.063, 2.222, 12.468], [2.025, 11.27, 12.483], [0.961, 8.236, 13.849], [4.972, 3.728, 13.863], [0.982, 5.238, 13.861], [4.994, 6.739, 13.863], [4.992, 9.753, 13.881], [4.982, 0.724, 13.893], [0.976, 2.225, 13.896], [0.966, 11.25, 13.9], [2.692, 9.748, 14.217], [6.703, 2.222, 14.222], [2.695, 6.745, 14.214], [6.713, 8.237, 14.224], [6.71, 5.228, 14.224], [2.697, 3.732, 14.232], [6.709, 11.259, 14.247], [2.695, 0.716, 14.254], [4.411, 5.236, 14.521], [0.399, 6.735, 14.52], [0.398, 9.74, 14.528], [4.412, 2.227, 14.535], [4.418, 8.244, 14.537], [0.406, 3.733, 14.548], [4.416, 11.254, 14.561], [0.401, 0.719, 14.567], [7.297, 9.745, 15.842], [3.279, 8.244, 15.836], [7.29, 0.721, 15.854], [3.279, 11.252, 15.852], [7.292, 3.73, 15.842], [3.284, 2.227, 15.848], [7.299, 6.737, 15.836], [3.283, 5.236, 15.836], [5.013, 0.719, 16.187], [0.999, 11.253, 16.187], [5.012, 3.731, 16.177], [0.997, 2.226, 16.186], [5.014, 6.739, 16.17], [1.001, 5.235, 16.173], [5.012, 9.746, 16.179], [0.999, 8.24, 16.171], [6.736, 11.252, 16.5], [2.718, 9.746, 16.491], [6.731, 2.226, 16.496], [2.722, 0.72, 16.504], [6.734, 5.235, 16.491], [2.723, 3.732, 16.496], [6.736, 8.24, 16.49], [2.721, 6.738, 16.487], [5.602, 11.254, 17.802], [1.589, 9.747, 17.797], [5.602, 2.227, 17.802], [1.589, 0.72, 17.805], [5.603, 5.234, 17.797], [1.59, 3.731, 17.802], [5.603, 8.242, 17.796], [1.59, 6.739, 17.795], [3.315, 2.226, 18.128], [7.329, 0.719, 18.128], [3.316, 5.234, 18.122], [7.329, 3.73, 18.126], [3.315, 8.242, 18.12], [7.329, 6.738, 18.122], [3.315, 11.254, 18.126], [7.329, 9.747, 18.121], [5.041, 0.72, 18.453], [1.028, 11.254, 18.452], [5.04, 3.73, 18.452], [1.027, 2.226, 18.454], [5.04, 6.737, 18.447], [1.027, 5.234, 18.449], [5.04, 9.747, 18.448], [1.027, 8.242, 18.446], [3.906, 0.722, 19.752], [7.92, 11.254, 19.75], [3.906, 3.73, 19.758], [7.922, 2.225, 19.754], [3.906, 6.736, 19.749], [7.922, 5.234, 19.751], [3.907, 9.748, 19.747], [7.92, 8.244, 19.748], [1.614, 3.729, 20.077], [5.63, 2.225, 20.076], [1.614, 6.736, 20.07], [5.63, 5.233, 20.074], [1.618, 9.748, 20.069], [5.627, 8.243, 20.066], [1.615, 0.72, 20.074], [5.627, 11.254, 20.069], [3.343, 2.227, 20.411], [7.364, 0.719, 20.405], [3.342, 5.232, 20.409], [7.368, 3.73, 20.407], [3.351, 8.242, 20.4], [7.364, 6.739, 20.402], [3.352, 11.256, 20.402], [7.357, 9.748, 20.398]]}, "structure_relaxed_in_r2scan": {"lattice_angstrom": [[8.028, 0.0, 0.0], [0.0, 12.041, 0.0], [-1.697, -4.287, 36.053]], "species": ["B", "B", "B", "B", "B", "B", "B", "B", "V", "V", "V", "V", "V", "V", "V", "V", "B", "B", "B", "B", "B", "B", "B", "B", "B", "B", "B", "B", "B", "B", "B", "B", "V", "V", "V", "V", "V", "V", "V", "V", "B", "B", "B", "B", "B", "B", "B", "B", "Al", "Al", "Al", "Al", "Al", "Al", "As", "As", "As", "As", "As", "As", "Al", "Al", "Al", "Al", "Al", "Al", "As", "As", "As", "As", "As", "As", "Al", "Al", "Al", "Al", "Al", "Al", "As", "As", "As", "As", "As", "As", "Al", "Al", "Al", "Al", "Al", "Al", "As", "As", "As", "As", "As", "As", "Al", "Al", "Al", "Al", "Al", "Al", "As", "As", "As", "As", "As", "As", "Al", "Al", "Al", "Al", "Al", "Al", "As", "As", "As", "As", "As", "As", "Al", "Al", "Al", "Al", "Al", "Al", "As", "As", "As", "As", "As", "As", "Al", "Al", "Al", "Al", "Al", "Al", "As", "As", "B", "B", "B", "B", "B", "B", "B", "B", "V", "V", "V", "V", "V", "V", "B", "V", "B", "V", "B", "B", "B", "B", "B", "B", "B", "B", "B", "B", "B", "B", "B", "B", "V", "V", "V", "V", "V", "V", "V", "V", "B", "B", "B", "B", "B", "B", "B", "B", "B", "B", "B", "B", "B", "B", "B", "B", "V", "V", "V", "V", "V", "V", "V", "V", "B", "B", "B", "B", "B", "B", "B", "B", "B", "B", "B", "B", "B", "B", "B", "B", "V", "V", "V", "V", "V", "V", "V", "V", "B", "B", "B", "B", "B", "B", "B", "B", "B", "B", "B", "B", "B", "B", "B", "B", "V", "V", "V", "V", "V", "V", "V", "V", "B", "B", "B", "B", "B", "B", "B", "B"], "cartesian_positions_angstrom": [[3.851, 3.515, -14.371], [3.85, 0.503, -14.371], [7.864, 8.03, -14.364], [7.866, 2.009, -14.367], [7.864, 5.023, -14.362], [7.864, 11.037, -14.363], [3.85, 9.536, -14.353], [3.851, 6.524, -14.352], [1.543, 3.504, -14.066], [1.543, 0.513, -14.068], [5.56, 11.031, -14.058], [5.561, 5.029, -14.054], [5.591, 2.01, -14.052], [5.55, 8.031, -14.049], [1.57, 9.535, -14.037], [1.569, 6.525, -14.035], [3.282, 2.009, -13.722], [7.289, 6.528, -13.706], [7.288, 9.532, -13.707], [7.29, 3.515, -13.713], [7.29, 0.503, -13.714], [3.273, 11.044, -13.703], [3.274, 5.016, -13.702], [3.28, 8.03, -13.687], [6.189, 0.502, -12.297], [6.19, 3.516, -12.297], [2.163, 8.03, -12.288], [2.165, 11.061, -12.274], [2.19, 2.009, -12.285], [2.165, 4.998, -12.273], [6.201, 6.539, -12.248], [6.2, 9.522, -12.251], [7.88, 8.031, -12.215], [3.877, 3.494, -12.229], [3.878, 0.524, -12.229], [7.899, 5.035, -12.219], [7.898, 11.024, -12.221], [7.913, 2.009, -12.169], [3.896, 9.574, -12.151], [3.895, 6.485, -12.15], [5.598, 11.055, -11.837], [5.598, 5.005, -11.838], [1.554, 3.508, -11.818], [1.555, 0.51, -11.819], [5.538, 2.009, -11.818], [1.529, 6.524, -11.794], [1.528, 9.537, -11.794], [5.557, 8.03, -11.772], [1.434, 2.008, -10.032], [5.402, 9.957, -9.95], [5.403, 6.1, -9.95], [2.435, 6.087, -9.876], [2.433, 9.971, -9.875], [6.412, 2.007, -9.863], [2.018, 3.998, -8.592], [2.018, 0.017, -8.59], [6.037, 8.028, -8.541], [6.001, 4.071, -8.555], [6.001, 11.985, -8.555], [2.043, 8.028, -8.432], [8.027, 4.066, -7.134], [8.027, 11.989, -7.133], [4.008, 3.967, -7.113], [4.008, 0.048, -7.113], [8.032, 8.028, -7.088], [4.052, 8.028, -7.035], [4.011, 2.007, -5.661], [4.018, 5.987, -5.68], [4.018, 10.069, -5.68], [8.026, 2.007, -5.735], [8.028, 6.028, -5.673], [8.028, 10.027, -5.673], [6.021, 10.034, -4.257], [6.021, 2.007, -4.257], [6.021, 6.021, -4.257], [2.007, 10.034, -4.257], [2.007, 2.007, -4.257], [2.007, 6.021, -4.257], [6.021, 0.0, -2.838], [6.021, 4.014, -2.838], [6.021, 8.028, -2.838], [2.007, 12.041, -2.838], [2.007, 4.014, -2.838], [2.007, 8.028, -2.838], [0.0, 8.028, -1.419], [0.0, 0.0, -1.419], [0.0, 4.014, -1.419], [4.014, 8.028, -1.419], [4.014, 0.0, -1.419], [4.014, 4.014, -1.419], [0.0, 10.034, 0.0], [0.0, 2.007, 0.0], [0.0, 6.021, 0.0], [4.014, 10.034, 0.0], [4.014, 2.007, 0.0], [4.014, 6.021, 0.0], [2.007, 6.021, 1.419], [2.007, 10.034, 1.419], [2.007, 2.007, 1.419], [6.021, 6.021, 1.419], [6.021, 10.034, 1.419], [6.021, 2.007, 1.419], [2.007, 8.028, 2.838], [2.007, 0.0, 2.838], [2.007, 4.014, 2.838], [6.021, 8.028, 2.838], [6.021, 0.0, 2.838], [6.021, 4.014, 2.838], [4.014, 4.014, 4.257], [4.014, 8.028, 4.257], [4.014, 0.0, 4.257], [8.028, 4.014, 4.257], [8.028, 8.028, 4.257], [8.028, 0.0, 4.257], [4.046, 6.031, 5.633], [4.047, 10.026, 5.665], [4.029, 2.012, 5.743], [8.062, 6.007, 5.63], [8.045, 10.025, 5.743], [8.059, 2.013, 5.667], [6.061, 6.012, 7.02], [2.044, 6.012, 7.023], [2.097, 10.006, 7.131], [6.107, 2.022, 7.132], [5.989, 9.996, 7.163], [1.975, 2.029, 7.164], [2.064, 7.935, 8.52], [6.065, 7.909, 8.536], [6.064, 0.002, 8.566], [2.055, -0.021, 8.569], [2.053, 4.114, 8.539], [6.078, 4.092, 8.518], [4.073, 7.22, 9.953], [8.087, 11.495, 10.004], [0.064, 4.788, 9.954], [8.094, 8.133, 9.987], [4.075, 0.535, 10.01], [4.085, 3.903, 9.994], [3.88, 9.841, 10.337], [7.893, 2.166, 10.336], [2.521, 9.777, 11.844], [6.535, 2.228, 11.843], [2.609, 6.769, 11.893], [6.642, 8.262, 11.919], [6.624, 5.236, 11.891], [2.628, 3.742, 11.921], [6.643, 11.28, 11.952], [2.63, 0.726, 11.953], [0.271, 6.723, 12.278], [4.264, 2.227, 12.274], [0.249, 9.78, 12.273], [4.284, 5.282, 12.277], [4.3, 8.296, 12.352], [0.288, 3.708, 12.351], [1.991, 5.246, 12.33], [4.303, 11.256, 12.369], [6.007, 6.758, 12.332], [0.289, 0.748, 12.369], [1.978, 8.254, 12.399], [6.03, 9.766, 12.402], [5.991, 3.75, 12.4], [5.991, 0.715, 12.425], [2.018, 2.238, 12.405], [1.978, 11.289, 12.426], [0.906, 8.256, 13.818], [4.919, 3.748, 13.819], [0.93, 5.245, 13.823], [4.944, 6.758, 13.823], [4.94, 9.767, 13.852], [4.932, 0.739, 13.852], [0.926, 2.237, 13.852], [0.918, 11.265, 13.852], [2.632, 9.762, 14.171], [6.645, 2.241, 14.172], [2.639, 6.764, 14.19], [6.661, 8.253, 14.197], [6.655, 5.239, 14.189], [2.648, 3.749, 14.198], [6.663, 11.276, 14.22], [2.65, 0.728, 14.219], [4.356, 5.256, 14.472], [0.343, 6.747, 14.472], [0.338, 9.76, 14.484], [4.353, 2.244, 14.485], [4.372, 8.256, 14.508], [0.357, 3.748, 14.508], [4.37, 11.271, 14.524], [0.355, 0.733, 14.525], [7.25, 9.762, 15.812], [3.226, 8.261, 15.802], [7.24, 0.739, 15.816], [3.226, 11.264, 15.816], [7.24, 3.741, 15.802], [3.236, 2.241, 15.812], [7.249, 6.75, 15.802], [3.236, 5.251, 15.804], [4.964, 0.736, 16.162], [0.951, 11.266, 16.162], [4.96, 3.742, 16.146], [0.949, 2.242, 16.153], [4.963, 6.752, 16.15], [0.95, 5.249, 16.151], [4.961, 9.762, 16.15], [0.946, 8.26, 16.144], [6.682, 11.269, 16.461], [2.67, 9.761, 16.464], [6.684, 2.241, 16.466], [2.669, 0.734, 16.462], [6.68, 5.248, 16.448], [2.671, 3.747, 16.453], [6.684, 8.255, 16.451], [2.666, 6.753, 16.448], [5.544, 11.27, 17.762], [1.528, 9.762, 17.758], [5.541, 2.24, 17.761], [1.53, 0.733, 17.764], [5.543, 5.248, 17.756], [1.534, 3.746, 17.762], [5.545, 8.255, 17.757], [1.529, 6.752, 17.756], [3.258, 2.235, 18.104], [7.277, 0.733, 18.102], [3.262, 5.254, 18.101], [7.274, 3.746, 18.1], [3.258, 8.255, 18.095], [7.276, 6.746, 18.098], [3.263, 11.272, 18.101], [7.271, 9.766, 18.101], [4.989, 0.734, 18.429], [0.976, 11.27, 18.429], [4.988, 3.744, 18.428], [0.978, 2.24, 18.432], [4.987, 6.752, 18.423], [0.975, 5.248, 18.426], [4.99, 9.762, 18.428], [0.975, 8.256, 18.424], [3.852, 0.735, 19.732], [7.866, 11.27, 19.732], [3.853, 3.744, 19.739], [7.867, 2.239, 19.735], [3.852, 6.751, 19.73], [7.868, 5.248, 19.733], [3.853, 9.763, 19.73], [7.866, 8.256, 19.729], [1.559, 3.745, 20.042], [5.57, 2.237, 20.04], [1.556, 6.748, 20.04], [5.57, 5.251, 20.042], [1.555, 9.762, 20.035], [5.571, 8.256, 20.033], [1.558, 0.738, 20.043], [5.572, 11.27, 20.036], [3.285, 2.24, 20.386], [7.303, 0.734, 20.385], [3.284, 5.247, 20.384], [7.309, 3.743, 20.389], [3.292, 8.257, 20.38], [7.301, 6.752, 20.382], [3.293, 11.27, 20.382], [7.299, 9.763, 20.375]]}}], "notes_on_the_results": {"notes": ["in cell 1 the two interfaces together are rich in the semiconductor's anions, as the search could choose among a face's endings and add atoms; a real contact with fewer to draw on could have another barrier", "the chemical potentials given are in the middle of the range that the two crystals allow; the search could add or remove atoms at those, as if from a reservoir, and the interface energy includes what that gained; had the two crystals been their only source, with pure elements left over, the same cells would give about 2.9 J/m², or less if those elements reacted in turn"]}, "run_times": ["structure search with the learned potential PET-MAD, 5 runs (196 to 260 atoms): 871 to 986 s each on 16 vCPUs (AMD EPYC, Intel Xeon).", "r²SCAN relaxation in our DFT code, 2 runs (231 to 260 atoms): 364 to 1,158 s each on 16 vCPUs (AMD EPYC, Intel Xeon).", "r²SCAN single point in our DFT code (231 atoms): 321 s on 60 vCPUs (AMD EPYC).", "r²SCAN single point in our DFT code (260 atoms): 284 s on 16 vCPUs (AMD EPYC)."]}